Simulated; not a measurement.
{"formula": "Mn2Te3", "space_group": "P6_3/mcm", "property": "orbital make-up of the electronic states", "method": {"name": "r²SCAN, with Löwdin's projections of the states", "program": "our DFT code", "known_error": "In our tests on 61 crystals, our DFT code and VASP agreed within 0.05 eV on a centre and 1 point on a share nine times in ten, but another choice of orbitals often changes a share by 10 to 60% of itself, and typically moves a centre by 0.1 eV, or by 0.3 for an early metal's d and 0.7 for a metal's p."}, "notes": ["Our DFT code projects the states on free atoms' orbitals, made orthogonal by Löwdin's method, and our own script averages over energy, so counts and shares are approximate.", "A shell's centre is the mean energy of the middle 80% of its filled states, over all its element's atoms, and its marks are the means around their 10% and 90% points. Its count includes its share of the bonds, so a formally empty shell has one too.", "Energies are from the Fermi level, and states are counted down to −12 eV, or −17 for Te 5s and Te 5p. A shell may have gaps between its marks, so its centre is a mean and needn't be a level. Weight in a distant band can pull a mark far out, and the centre too.", "Densities of states are of both spins, and are converged to about 5%, except beside narrow peaks and in dips. Those at the Fermi level are averaged over about 0.1 eV, so beside a steep edge they take in its tail.", "The rest of the states lies in shells that aren't named, such as most elements' outer s, or in no orbital, as between the atoms. Most metals' empty p shells aren't projected on, so their neighbours' counts and shares take in part of that weight.", "These states are calculated without spin–orbit coupling, which would split Te 5p.", "The remaining notes are on the crystal's structure and ground state.", "r²SCAN can give a metal moments that are too large, or that the real one lacks, and can choose the wrong order.", "r²SCAN's large moments on Mn made several metals' volumes over 5% too large in our tests."], "caution": "The crystal's structure or ground state is in some doubt; see the notes after the results.", "values": {"filled_shells": {"Mn 3d": {"electrons_per_atom": 5.4, "centre_eV": -3.69, "lower_mark_eV": -4.8, "upper_mark_eV": -1.9}, "Te 5s": {"electrons_per_atom": 1.9, "centre_eV": -11.37, "lower_mark_eV": -12.2, "upper_mark_eV": -8.2}, "Te 5p": {"electrons_per_atom": 4.6, "centre_eV": -2.92, "lower_mark_eV": -5.1, "upper_mark_eV": -0.8}}, "states_at_the_fermi_level_per_eV_per_atom": 0.31, "mean_states_per_eV_per_atom_in_ranges_from_the_fermi_level": {"−1.5 to 0 eV": 0.53, "−0.3 to 0 eV": 0.39, "0 to 0.3 eV": 0.33, "0 to 1.5 eV": 0.62}, "shares_at_the_fermi_level_percent": {"Te 5p": 79, "Mn 3d": 14, "Te 5s": 1, "the rest": 6}, "states_at_the_fermi_level_per_eV_per_atom_of_its_element": {"Mn 3d": 0.11, "Te 5s": 0.004, "Te 5p": 0.41}}, "structure": {"cell": {"a": 6.914, "c": 6.271}, "sites": [["Mn", "4d", "1/3", "2/3", 0], ["Te", "6g", 0.3212, 0, 0.25]], "relaxed_in": "r²SCAN", "starting_structure": "a calculated one from the Alexandria database"}, "ground_state": {"method": "r²SCAN", "program": "our DFT code", "energy_above_hull_meV_per_atom": 74, "magnetic_order": "ferromagnetic"}, "notes_on_the_results": {"notes": ["Within 1.5 eV of the Fermi level the density of states, per eV and atom and averaged over about 0.1 eV, is highest (1.22) at the upper end of that range. Within 1.5 eV of the Fermi level it is lowest (0.29) at +0.05 eV.", "The remaining notes are on the crystal's structure and ground state.", "Another structure of this formula, one built by analogy with a form of Cr₂Te₃, in space group P-31c, lies 44 meV per atom below the crystal."]}, "run_times": {"this_property": ["Our DFT code, r²SCAN single point with density of states (10 atoms, 6×6×6 k-mesh, 11×11×11 k-mesh for the density of states, spin-polarised): 21 s on 16 vCPUs (AMD EPYC)."]}}